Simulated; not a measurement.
{"material": "amorphous SiO₂/largely crystalline HfO₂ with an oxide layer of 75% Dy and 25% Na", "family": "dipole layers between amorphous silica and largely crystalline hafnia", "design": {"dopant": "Na", "codopant": "Dy", "share": 75}, "added_cations_1e14_per_cm2": {"Dy": 5.44, "Na": 1.81}, "method": "Learned potentials made this structure. NEP89 quenched the two films, and PET-MAD relaxed them, and then, with every mass set to 25 u, melted the middle of the stack at 5000 K, held it at 3200 K for 4.5 ps, cooled it to 1400 K in 9 ps and then to 100 K, and relaxed it. r²SCAN in our DFT code at 500 eV (PAW, Γ point, dipole correction) then relaxed it for up to 12 steps, towards 0.12 eV/Å. Atoms tagged 0 stayed where the potentials put them, and those tagged 2 moved as one body. The undoped stacks' and crystalline oxides' values were calculated beforehand in our DFT code, with the same PAW files. A threshold shift is the vacuum step of a blank, which is the same stack with a layer of HfO₂, less this stack's. The learned potential is poor for open 4f shells, so it melted Y in place of Dy, and only the DFT relaxation tells the two apart. There Dy is trivalent, with its 4f electrons held in the core, so their levels are left out of the gap.", "check_against_measurements": "This method missed its check: for six elements, differences between mean shifts were 0.32 V off, where 0.25 was allowed and predicting no change gives 0.44. That supports a large change's direction, and not its size. The other quantities are unchecked. Measured with Dy alone, in other stacks: about −0.25 V from a 1 nm cap, of which an unknown share reached the interface (Van Elshocht et al., Journal of Vacuum Science and Technology B 27, 209, 2009). No measured shift was compared for Na.", "limits": "There is no silicon channel, gate metal or fixed charge, and the layer was put at the interface by hand. The potentials have no explicit long-range electrostatics. PET-MAD's energies favour large dipoles more than r²SCAN's do, so it probably exaggerates differences between layers. The slab's free faces can set its gap. The melt's height is fixed by an assumed volume for each oxide, which the added thickness mostly repeats.", "note": "This is one small glass. Its step scatters from glass to glass by 0.6 to 1.2 V, depending on the layer, so only the mean of many is a prediction. A state's shares are as our DFT code divides it among the atoms, and another division would give other shares.", "caution": "Some of these results are doubtful; see the notes after them.", "zero_of_the_shifts": "The blank only adds HfO₂ to HfO₂, which should shift nothing, yet its vacuum step lies 0.26 ± 0.05 V from that of the stack with no layer, for an unknown cause. So the zero of these shifts is unsure by about that much, and those from the blank were mostly more negative than the measured ones.", "threshold_shift_of_all_cells_V": {"mean": -0.84, "standard_error": 0.089, "cells": 127, "mean_from_the_stack_with_no_layer": -0.579}, "r2SCAN": {"vacuum_step_hafnia_less_silica_eV": -1.443, "slab_gap_eV": 4.143, "highest_filled_state_shares": {"Si": 0.02, "O": 0.95, "Hf": 0.01, "Dy": 0.01, "Na": 0.01}, "lowest_empty_state_shares": {"Si": 0.0, "O": 0.44, "Hf": 0.54, "Dy": 0.02, "Na": 0.0}, "threshold_shift_V": -0.036, "largest_force_left_eV_per_angstrom": 0.054, "dopants": {"Dy": {"effective_coordination_number": 5.48, "oxygen_bond_angstrom": 2.276, "share_of_its_oxygens_on_Si": 0.5, "share_of_its_oxygens_on_Hf": 0.61}, "Na": {"effective_coordination_number": 3.95, "oxygen_bond_angstrom": 2.425, "share_of_its_oxygens_on_Si": 0.62, "share_of_its_oxygens_on_Hf": 0.5}}, "Si_O_Si_bridges": 39, "oxygens_on_one_Si": 18, "O_O_bonds": 0}, "structure_from_the_learned_potentials": {"cell_angstrom": [10.5, 10.5, 29.0], "elements": "Si O Si O O O O O O Si O O Si O O O Si O O O Si O O O Si O O O O O Si O Si Si Si Si Si Si O O O O O Si Si O O O Si O O Si O Si Si O O Si O Si O O O O Si O O O O O Si O O Hf O O O O O O O O Hf Hf O Hf O O Hf O O O O O O O O O Hf Hf Hf Hf Hf Hf Hf O Hf O O O O O Hf Hf Hf Hf O O O Hf O O O Hf O O O Hf O O O O O Hf Hf O O O O Hf O Hf O O O O Dy Na Dy O O Dy O Dy O O Dy Dy O O Na O", "tags": "001010011000010001111111000001010000111000110110110101100110010001101110211221221112112121212112221212111221111211212211222211222212122112121221111111111111111111", "positions_angstrom": [[4.132, 8.754, 5.99], [2.688, 8.373, 5.288], [3.597, 8.427, 13.869], [7.721, 10.191, 6.351], [2.394, 8.728, 14.908], [3.812, 10.216, 6.598], [1.936, 1.716, 6.108], [3.997, 10.431, 10.402], [5.398, 8.456, 11.707], [5.612, 3.394, 6.702], [0.353, 2.418, 8.198], [10.269, 0.332, 6.704], [8.254, 7.881, 8.526], [9.478, 2.755, 10.362], [8.756, 3.938, 7.961], [3.432, 5.638, 8.408], [9.342, 2.672, 8.792], [2.551, 1.307, 13.584], [1.472, 6.549, 12.59], [6.728, 2.925, 10.711], [3.982, 8.954, 11.069], [6.729, 5.55, 17.153], [8.351, 3.154, 12.666], [1.382, 6.171, 9.931], [0.407, 1.832, 6.66], [3.043, 1.366, 8.378], [9.001, 9.326, 8.508], [4.945, 4.82, 6.279], [0.233, 7.231, 5.61], [10.073, 7.514, 11.288], [9.237, 6.753, 6.048], [3.396, 7.872, 9.993], [8.638, 3.799, 6.334], [2.546, 6.866, 9.033], [3.883, 5.871, 6.853], [1.753, 7.31, 6.136], [0.577, 6.223, 11.328], [6.782, 2.905, 12.336], [4.259, 2.619, 10.316], [9.83, 2.774, 5.833], [2.514, 5.866, 5.958], [5.71, 3.415, 8.306], [2.042, 1.643, 10.949], [1.94, 2.278, 12.469], [7.04, 8.724, 6.132], [5.292, 5.103, 10.399], [3.033, 8.976, 12.422], [8.46, 1.379, 8.314], [5.478, 3.602, 9.893], [8.234, 9.132, 12.08], [4.424, 7.41, 6.878], [8.481, 7.7, 11.462], [5.634, 8.903, 5.328], [7.968, 6.287, 14.143], [9.707, 3.363, 11.824], [9.16, 6.843, 7.671], [8.917, 5.226, 5.62], [3.319, 1.367, 9.977], [7.849, 7.387, 10.001], [3.354, 1.25, 6.809], [6.888, 8.104, 7.654], [10.168, 4.902, 11.594], [7.098, 3.296, 6.037], [4.581, 2.198, 6.298], [8.854, 0.055, 7.464], [2.709, 3.692, 12.816], [6.217, 1.52, 13.015], [1.863, 7.658, 7.755], [8.48, 4.908, 14.759], [5.824, 4.04, 12.99], [8.019, 0.642, 16.177], [8.114, 7.74, 5.385], [9.209, 1.572, 23.657], [5.13, 5.767, 15.928], [3.712, 4.554, 15.314], [6.4, 1.57, 23.708], [9.21, 5.075, 23.655], [8.607, 2.077, 15.884], [1.47, 3.321, 21.896], [3.965, 8.571, 23.658], [6.926, 8.227, 17.268], [1.039, 6.288, 15.961], [7.779, 3.874, 16.348], [0.004, 10.319, 23.284], [2.962, 5.015, 20.052], [9.041, 3.287, 19.467], [3.96, 1.577, 23.653], [7.779, 5.019, 20.005], [7.837, 1.572, 22.185], [1.632, 3.876, 17.425], [4.001, 6.82, 21.699], [2.998, 8.555, 20.116], [9.216, 8.573, 23.658], [6.414, 0.657, 16.292], [8.238, 9.985, 15.04], [3.957, 5.075, 23.659], [6.399, 5.07, 23.709], [3.995, 3.328, 21.699], [8.878, 8.428, 16.433], [5.254, 6.821, 23.284], [1.888, 8.028, 16.753], [2.589, 5.073, 22.183], [3.527, 6.794, 19.37], [0.354, 5.42, 17.709], [7.419, 6.919, 18.824], [6.72, 3.322, 21.895], [0.007, 6.822, 23.28], [8.602, 10.386, 17.535], [9.21, 6.882, 17.79], [7.815, 1.548, 20.119], [5.148, 0.337, 18.595], [9.246, 3.32, 21.701], [5.249, 2.093, 17.336], [3.488, 10.389, 19.487], [7.837, 5.072, 22.184], [8.929, 0.078, 19.552], [9.249, 10.32, 21.7], [1.15, 5.072, 23.706], [0.307, 4.399, 19.596], [2.06, 3.356, 19.23], [1.15, 1.57, 23.712], [6.406, 8.573, 23.71], [6.723, 10.321, 21.892], [5.249, 3.322, 23.282], [5.468, 6.323, 19.342], [5.855, 3.443, 15.85], [6.725, 6.823, 21.898], [5.257, 10.32, 23.283], [1.473, 10.322, 21.896], [4.0, 10.318, 21.701], [2.97, 9.566, 17.695], [9.25, 6.823, 21.698], [7.984, 8.629, 19.901], [2.592, 8.573, 22.184], [2.586, 1.572, 22.185], [9.285, 4.137, 17.627], [4.125, 3.175, 18.592], [1.476, 6.823, 21.89], [2.48, 1.498, 20.013], [0.0, 3.32, 23.285], [0.342, 2.586, 12.669], [7.842, 8.572, 22.186], [1.156, 8.57, 23.707], [4.057, 7.136, 17.051], [4.93, 9.182, 14.465], [0.244, 9.056, 16.657], [5.455, 6.119, 12.215], [1.874, 0.598, 15.637], [5.644, 4.116, 19.823], [8.9, 7.472, 14.687], [1.689, 6.842, 18.438], [6.682, 9.917, 13.267], [6.37, 6.481, 14.472], [5.076, 9.425, 16.73], [3.938, 1.396, 16.072], [7.836, 6.504, 12.463], [4.32, 2.638, 14.235], [2.051, 5.329, 14.211], [6.964, 3.036, 18.276], [3.873, 6.804, 13.865], [0.629, 8.744, 13.074], [10.199, 1.6, 19.23]]}, "structure_after_r2SCAN": {"cell_angstrom": [10.5, 10.5, 29.0], "elements": "Si O Si O O O O O O Si O O Si O O O Si O O O Si O O O Si O O O O O Si O Si Si Si Si Si Si O O O O O Si Si O O O Si O O Si O Si Si O O Si O Si O O O O Si O O O O O Si O O Hf O O O O O O O O Hf Hf O Hf O O Hf O O O O O O O O O Hf Hf Hf Hf Hf Hf Hf O Hf O O O O O Hf Hf Hf Hf O O O Hf O O O Hf O O O Hf O O O O O Hf Hf O O O O Hf O Hf O O O O Dy Na Dy O O Dy O Dy O O Dy Dy O O Na O", "tags": "001010011000010001111111000001010000111000110110110101100110010001101110211221221112112121212112221212111221111211212211222211222212122112121221111111111111111111", "positions_angstrom": [[4.132, 8.754, 5.99], [2.688, 8.373, 5.288], [3.677, 8.476, 13.787], [7.721, 10.191, 6.351], [2.486, 8.795, 14.827], [3.812, 10.216, 6.598], [1.936, 1.716, 6.108], [4.077, 10.454, 10.334], [5.471, 8.488, 11.621], [5.612, 3.394, 6.702], [0.353, 2.418, 8.198], [10.269, 0.332, 6.704], [8.254, 7.881, 8.526], [9.493, 2.827, 10.354], [8.756, 3.938, 7.961], [3.432, 5.638, 8.408], [9.342, 2.672, 8.792], [2.612, 1.281, 13.553], [1.565, 6.659, 12.549], [6.756, 2.973, 10.68], [4.052, 8.979, 10.993], [6.785, 5.619, 17.064], [8.376, 3.188, 12.659], [1.406, 6.14, 9.929], [0.407, 1.832, 6.66], [3.043, 1.366, 8.378], [9.001, 9.326, 8.508], [4.945, 4.82, 6.279], [0.233, 7.231, 5.61], [10.108, 7.489, 11.239], [9.237, 6.753, 6.048], [3.411, 7.889, 9.961], [8.638, 3.799, 6.334], [2.546, 6.866, 9.033], [3.883, 5.871, 6.853], [1.753, 7.31, 6.136], [0.638, 6.227, 11.341], [6.811, 2.962, 12.302], [4.272, 2.643, 10.325], [9.83, 2.774, 5.833], [2.514, 5.866, 5.958], [5.71, 3.415, 8.306], [2.072, 1.604, 10.933], [1.947, 2.232, 12.454], [7.04, 8.724, 6.132], [5.294, 5.137, 10.365], [3.115, 9.03, 12.348], [8.46, 1.379, 8.314], [5.483, 3.63, 9.883], [8.3, 9.169, 12.004], [4.424, 7.41, 6.878], [8.528, 7.722, 11.42], [5.634, 8.903, 5.328], [8.041, 6.361, 14.078], [9.752, 3.353, 11.844], [9.16, 6.843, 7.671], [8.917, 5.226, 5.62], [3.356, 1.381, 9.964], [7.853, 7.376, 9.99], [3.354, 1.25, 6.809], [6.888, 8.104, 7.654], [10.302, 4.882, 11.728], [7.098, 3.296, 6.037], [4.581, 2.198, 6.298], [8.854, 0.055, 7.464], [2.657, 3.674, 12.806], [6.223, 1.582, 12.969], [1.863, 7.658, 7.755], [8.59, 4.993, 14.678], [5.856, 4.108, 12.936], [8.087, 0.73, 16.033], [8.114, 7.74, 5.385], [9.346, 1.689, 23.511], [5.192, 5.837, 15.843], [3.79, 4.62, 15.214], [6.537, 1.687, 23.561], [9.347, 5.192, 23.508], [8.666, 2.171, 15.753], [1.607, 3.438, 21.749], [4.102, 8.688, 23.512], [7.001, 8.335, 17.167], [1.115, 6.389, 15.866], [7.856, 3.961, 16.242], [0.141, 10.436, 23.137], [3.08, 5.124, 19.908], [9.151, 3.382, 19.325], [4.097, 1.694, 23.507], [7.896, 5.125, 19.861], [7.974, 1.689, 22.038], [1.727, 3.997, 17.294], [4.138, 6.937, 21.552], [3.123, 8.664, 19.977], [9.353, 8.69, 23.511], [6.483, 0.732, 16.152], [8.318, 10.074, 14.903], [4.094, 5.192, 23.512], [6.536, 5.187, 23.562], [4.132, 3.445, 21.552], [8.942, 8.531, 16.327], [5.391, 6.938, 23.138], [1.938, 8.131, 16.654], [2.726, 5.19, 22.036], [3.622, 6.902, 19.22], [0.431, 5.532, 17.613], [7.502, 7.035, 18.714], [6.857, 3.439, 21.748], [0.144, 6.938, 23.133], [8.67, 10.497, 17.401], [9.274, 6.971, 17.663], [7.948, 1.645, 19.976], [5.252, 0.421, 18.481], [9.383, 3.437, 21.554], [5.355, 2.18, 17.231], [3.587, 10.496, 19.349], [7.974, 5.189, 22.037], [9.059, 0.181, 19.403], [9.386, 10.437, 21.554], [1.287, 5.189, 23.559], [0.418, 4.51, 19.473], [2.168, 3.467, 19.088], [1.287, 1.688, 23.565], [6.543, 8.69, 23.563], [6.86, 10.438, 21.745], [5.386, 3.439, 23.135], [5.571, 6.432, 19.228], [5.936, 3.511, 15.743], [6.862, 6.94, 21.751], [5.394, 10.437, 23.136], [1.61, 10.439, 21.749], [4.137, 10.435, 21.554], [3.036, 9.684, 17.569], [9.387, 6.94, 21.551], [8.107, 8.747, 19.776], [2.729, 8.69, 22.038], [2.723, 1.689, 22.038], [9.388, 4.222, 17.493], [4.23, 3.297, 18.454], [1.613, 6.94, 21.743], [2.601, 1.614, 19.87], [0.137, 3.437, 23.138], [0.333, 2.455, 12.636], [7.979, 8.689, 22.039], [1.294, 8.687, 23.56], [4.126, 7.219, 16.98], [5.02, 9.225, 14.364], [0.304, 9.168, 16.578], [5.528, 6.185, 12.153], [1.936, 0.668, 15.625], [5.747, 4.246, 19.688], [8.962, 7.564, 14.59], [1.752, 6.965, 18.346], [6.747, 9.991, 13.171], [6.45, 6.539, 14.411], [5.13, 9.526, 16.608], [4.015, 1.457, 16.013], [7.89, 6.525, 12.406], [4.356, 2.686, 14.164], [2.103, 5.38, 14.148], [7.061, 3.126, 18.172], [3.949, 6.852, 13.788], [0.749, 8.88, 12.909], [10.326, 1.706, 19.077]]}, "notes_on_the_results": {"known_limit": "Where our DFT code holds a lanthanide's 4f shell in the core, it uses pslibrary's PAW files with an added f projector. That projector was set by agreement with VASP, so a repeat in VASP isn't wholly independent. "}, "run_times": ["melt and quench of 2 cells with the learned potential PET-MAD, 64 runs (162 atoms): 2,286 to 7,151 s each on 4 vCPUs (AMD EPYC, Intel Xeon).", "r²SCAN relaxation in our DFT code, 127 runs (162 atoms): 120 to 1,140 s each on 16 vCPUs (AMD EPYC, Intel Xeon).", "HSE06 single point in our DFT code, 4 runs (162 atoms): 818 to 1,476 s each on 16 vCPUs (Intel Xeon)."]}